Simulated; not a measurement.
{"formula": "CeAlSi2", "space_group": "P-3m1", "property": "phonon-limited electrical resistivity", "method": {"name": "An attempt at harmonic phonons and their coupling to the electrons by linear response in r²SCAN, without spin–orbit coupling, and then at the Boltzmann equation, whose result our own script scales to the converged plasma energy", "program": "dft", "known_error": "In our tests it gave 0.35 to 1.6 times the measured resistivities of 37 compounds, and typically 0.85 times, but no crystal in those tests has f electrons among its bands."}, "notes": ["r²SCAN treats the f electrons of Ce as ordinary band electrons, which is wrong where they are nearly localised. Their repulsion, which is left out, makes them heavier and scatters the carriers, so the real resistivity may be several times higher. Spin–orbit coupling is left out, which may matter with Ce.", "The remaining notes are on the crystal's structure and ground state.", "r²SCAN leaves the 4f electron of trivalent Ce at the Fermi level, which can make an insulator a metal. A partly filled 4f shell has several states in r²SCAN, and a calculation can end in one that is up to 0.1 eV per atom above the lowest.", "r²SCAN can give a metal moments that are too large, or that the real one lacks, and can choose the wrong order."], "caution": "Some of these results are doubtful; see the notes after them.", "values": {"resistivity_300K_microohm_cm": null}, "structure": {"cell": {"a": 4.146, "c": 11.201}, "sites": [["Ce", "2c", 0, 0, 0.1811], ["Al", "2d", "1/3", "2/3", 0.4169], ["Si", "2d", "1/3", "2/3", 0.0065], ["Si", "2d", "1/3", "2/3", 0.6451]], "relaxed_in": "r²SCAN", "starting_structure": "a calculated one from the Materials Project"}, "ground_state": {"method": "r²SCAN", "program": "dft", "energy_above_hull_meV_per_atom": 0, "magnetic_order": "antiferromagnetic", "kind_of_order_is_decided_in_this_method": false}, "notes_on_the_results": {"notes": ["No value is given. The ground state has moments, which a run in PBEsol didn't keep, and this calculation is of the crystal without them.", "The run's numbers follow all the same. They may be far off.", "The DFT code relaxed the crystal again in r²SCAN, where its volume is 2.9% smaller. Linear response gave its harmonic phonons and their coupling to the electrons, on a mesh that stands for a supercell 12 Å wide. The electrons' smearing of 0.4 eV, with which the phonons were calculated, can hide a weak charge-density wave. For the sums over the Fermi surface, the phonons and their coupling were interpolated onto a much denser mesh.", "By the Boltzmann equation, phonons give a perfect crystal 34.1 μΩ cm at 300 K, as the inverse of its mean conductivity. It is 24.3 in the plane of a and b, and 175 along c.", "Carriers, in r²SCAN: a plasma energy of 2.29 eV, 0.89 states per eV per atom at the Fermi level, and a root mean square speed of 0.21 × 10⁶ m/s. The plasma energy is a root mean square over directions. It is 2.71 in the plane of a and b, and 0.994 along c.", "Scattering: λ = 0.14, and λ_tr = 0.14 with each collision counted by how much it turns the current. Half of λ_tr comes from phonons under 20.2 meV. The lifetime, by Drude's formula, is 27.5 fs.", "In μΩ cm, the resistivity is 1207 λ_tr over the square of the plasma energy in eV, times 0.91 for how fully 300 K excites the phonons, and times 1.14 for the rest: the current favours the states that scatter least, and the bands change within kT of the Fermi level. With only the temperature and the phonons' excitation changed, as in Ziman's formula, it rises by 0.395% per K at 300 K, and falls to 4.14 μΩ cm at 77 K, where that formula errs high. Half of the resistivity at 77 K comes from phonons under 14.7 meV.", "The mean free path, weighted by the current, is 6.21 nm. A square wire 8 nm wide along a, the best of three directions at right angles, would have 36.0 μΩ cm, if its walls scatter every electron diffusely. Wires in other directions may differ: in our two tests on cubic metals, they gave up to 7% more in NiAl, and about twice as much in ReO₃.", "By Drude's formula, the resistivity is scaled from the plasma energy on the Fermi surface's mesh to the converged one. The mean free path isn't scaled, and its change with the mesh isn't given. With an eighth of the points on the mesh for the Fermi surface, the resistivity comes out within 1%, and the wire's differs by 1%. The density of states on the mesh for the Fermi surface is 9% below the converged one, so λ is probably about as much too low. The figure that is given for the states at the Fermi level is the converged one, and not the mesh's. There were 2 runs, in which the phonons' mesh, the k-points and the Fermi surface's mesh stood for supercells of the following widths. At 12, 37 and 99 Å, the Fermi surface wasn't well resolved, and λ was 0.14. The run at 12, 37 and 149 Å gave this result. The phonons' own mesh wasn't refined. The phonons were calculated directly at none of the wavevectors that would double the primitive cell, so an instability there could be missed.", "The remaining notes are on the crystal's structure and ground state.", "The magnetic order is undecided, since the lowest states are too close to rank with confidence.", "A distortion to a lower symmetry strains the crystal by up to 0.3% and shifts atoms by up to 0.01 Å, which is averaged out in the structure that is given."]}, "run_times": {"this_property": ["r²SCAN single point, 2 runs (8 atoms): 8 s (72 k-points) and 14 s (576 k-points) on 4 vCPUs (Intel Xeon).", "r²SCAN relaxation (8 atoms, 243 k-points, 5 steps): 18 s on 4 vCPUs (Intel Xeon).", "r²SCAN DFPT electron–phonon coupling with its ground state, Boltzmann resistivity and Eliashberg equations (8 atoms, 243 k-points, 9-point q-mesh, 4,608-point fine k- and q-mesh): 1.9 h on 16 vCPUs (Intel Xeon).", "r²SCAN DFPT electron–phonon coupling with its ground state, Boltzmann resistivity and Eliashberg equations (8 atoms, 243 k-points, 9-point q-mesh, 15,552-point fine k- and q-mesh): 37 min on 60 vCPUs (Intel Xeon).", "Together these used 68 vCPU-hours."]}}